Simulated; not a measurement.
{"formula": "HfTi2Ta", "space_group": "P4/mmm", "property": "Bader charges", "method": {"name": "r²SCAN, with Bader's analysis of the density", "program": "our DFT code", "known_error": "In our tests on over 100 crystals, our DFT code's and VASP's mean charges of an element differed by 0.01 e in the median, and by about 0.3 e at most, in perchlorates, where our DFT code's match a calculation with all the electrons."}, "notes": ["A Bader charge is not an oxidation state: in a salt it's usually smaller, and in an alloy it also counts how the atoms share the space.", "Our own script averages the atoms' charges, and gives any maximum of the density on a bond between two like atoms of a non-metal or metalloid to those atoms.", "Electrons between the atoms, as in an electride, count as an atom's unless the density has a maximum there.", "The values leave out spin–orbit coupling.", "The remaining notes are on the crystal's structure and ground state.", "r²SCAN can give a metal moments that are too large, or that the real one lacks, and can choose the wrong order."], "values": {"mean_charges_e": {"Hf": -0.01, "Ti": 0.61, "Ta": -1.2}, "mean_basin_volumes_Å3": {"Hf": 23.0, "Ti": 13.8, "Ta": 25.3}}, "structure": {"cell": {"a": 3.368, "c": 6.691}, "sites": [["Hf", "1a", 0, 0, 0], ["Ti", "2h", 0.5, 0.5, 0.2746], ["Ta", "1b", 0, 0, 0.5]], "relaxed_in": "r²SCAN", "starting_structure": "a calculated one from the Alexandria database"}, "ground_state": {"method": "r²SCAN", "program": "our DFT code", "energy_above_hull_meV_per_atom": 69, "magnetic_order": "antiferromagnetic"}, "run_times": {"this_property": ["Our DFT code, r²SCAN single point with Bader charges (8 atoms, 576 k-points, spin-polarised): 67 s on 4 vCPUs (Intel Xeon)."]}}